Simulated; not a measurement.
{"compound": "Sn(C7H11N2)2", "formula": "C14H22N4Sn", "g_per_mol": 365.1, "ligands_with_charges_guessed_from_their_bond_lengths": {"C7H11N2": "CN(C)Cc1ccc[n-]1, bound by 2 N"}, "crystal": "The start is a measured structure (at 150 K, Parish et al., 2018, doi:10.1039/c8dt00490k; COD 7046166). As it's used here, it's in P2_1/c and is made of molecules, with 4 C14H22N4Sn in a primitive cell.", "method": "Plane-wave PAW DFT in VASP 6.6.1, at 520 eV, without spin–orbit coupling. rev-vdW-DF2 relaxed the crystal, with its cell and in its starting symmetry unless a mode at Γ proved clearly unstable, and the free molecule. r²SCAN-D4, r²SCAN+rVV10 and, in all but the dearest crystals, PBE0-D4 are single points on those structures. The compound is taken to stay this crystal and to evaporate whole: melting, other crystal forms, the loss of a ligand and decomposition weren't calculated, so a value doesn't show that it can be sublimed. Each molecule is in a cube that keeps it over 9 Å from its images, with a dipole correction. The crystal's k-mesh is 2×2×1 for its energies, in a primitive cell of 9.3×11.3×14.8 Å, and repeats over at least 10.5 Å for its relaxation. PBE0's exact exchange is cut off at 7 Å in both phases. No larger or smaller molecule was tried in the vapour. Every method shares rev-vdW-DF2's harmonic vibrations. The crystal has no thermal expansion or disorder, which overstates the entropy of sublimation and the pressure. The gas is ideal, with one conformer and any mirror image. Above its melting point the real pressure is the liquid's, which is lower. The vibrations come from finite differences, of 0.007 Å in the gas and 0.007 Å in the crystal, in a cell of 328 atoms at one k-point, with Phonopy and no dipole–dipole correction. Imaginary modes count as real, and none as under 8 cm⁻¹. By our own approximation, each group that can turn has a weak further spring, so that its entropy tends to a free rotor's and doesn't grow without limit.", "known_errors": ["In a check against measurements, rev-vdW-DF2 met our marks for enthalpies and temperatures, but missed our mark for changes between like compounds. They're mostly halides, carbonyls, cyclopentadienyls and β-diketonates, with no amide or alkoxide. Some vibrations, single points and gases' shapes were redone after its first scores.", "On 69 measured crystals the enthalpy's mean error was 13% in rev-vdW-DF2, 13% in r²SCAN-D4, 19% in r²SCAN+rVV10 and 11% in PBE0-D4, with biases of +8%, +3%, +17% and +3%. Part of that is the measurements', as two of one compound differ by 13% on average, in the 39 that have several. In rev-vdW-DF2 the change between 92 like pairs was off by 14 kJ/mol (81% of its mean size), with the right sign in 40 of the 53 changes of 10 kJ/mol or more.", "On 29, the kelvins at which a measured pressure is reached were off by 8%, 12%, 8% and 12%, in that order of methods, and the pressures by a mean 1.0, 1.6, 1.0 and 1.7 powers of ten. For the 16 metal-organics, hypothetical packings included, log10 of the calculated pressure over the measured one averaged +1.2, +1.9, +0.1 and +2.4, and 9 M(acac)3's entropies of sublimation were 12 to 20% too high, which r²SCAN+rVV10's high enthalpies offset.", "Hypothetical packings were off by 24% in 25 enthalpies and 15% in 6 temperatures, in rev-vdW-DF2. The worst temperature, ZrBr4's, was off by -44%.", "A second DFT program, our DFT code, repeated 44 early crystals' static energies on the same structures. It differed by a mean 1.5% in r²SCAN+rVV10, but was always lower in rev-vdW-DF2: by 4 to 7% for compounds with carbon, and by up to 18% for halides.", "In small crystals, 680 eV (six tested) or finer grids (five) moved the static energies by 0.6% at most. Another 3 Å on the least vacuum and the mesh's least repeat (eleven) moved them by up to 0.3%, or 2% in SbI3. A larger cell for the vibrations moved six crystals' entropies by up to 1.6%, and their lowest optical modes by up to 7%, but in 39 whose first cell had forces of over 0.04 eV/Å it moved the entropy by up to 6%, and in 17 of those a low mode by 10 to 58%. ", "For a random 30 early molecules of over 35 atoms, a longer search of the gas's shapes, from another seed, gained at most 0.6 kJ/mol (0.3% of the static energy). "], "spin": {"net_unpaired_electrons": "0", "about": "No other spin of the crystal's own molecule was calculated."}, "sublimation": [{"change": "Sn(C7H11N2)2, crystal → Sn(C7H11N2)2, gas", "static_energy_kJ_per_mol": {"rev-vdW-DF2": 128.1, "r²SCAN-D4": 121.6, "r²SCAN+rVV10": 134.7, "PBE0-D4": 121.3, "range": "13.4 kJ/mol, 11% of their mean size"}, "enthalpy_at_298_K_kJ_per_mol": {"rev-vdW-DF2": 123.9, "r²SCAN-D4": 117.4, "r²SCAN+rVV10": 130.5, "PBE0-D4": 117.1, "range": "13.4 kJ/mol, 11% of their mean size"}, "entropy_at_298_K_and_1_bar_J_per_mol_K": 220, "zero_point_change_kJ_per_mol": -2.5}], "vapour_pressure_over_the_crystal": {"°C": [25, 125, 175, 225], "log10_Pa": {"r²SCAN-D4": [-4.1, 1.1, 2.7, 4.1], "r²SCAN+rVV10": [-6.4, -0.7, 1.2, 2.7], "PBE0-D4": [-4.0, 1.1, 2.8, 4.1]}, "K_at_which_it_is_133_Pa_(1_Torr)": {"rev-vdW-DF2": 453, "r²SCAN-D4": 428, "r²SCAN+rVV10": 477, "PBE0-D4": 427, "range": "50 K, 11% of their mean size"}}, "parts_of_the_first_static_energy_kJ_per_mol": {"parting_the_rigid_molecules_in_rev-vdW-DF2": 132.4, "their_relaxing_in_the_gas_in_rev-vdW-DF2": -4.3, "the_D4_term_of_r²SCAN-D4": 71.9, "the_D4_term_of_PBE0-D4": 115.8}, "in_rev-vdW-DF2": {"mean_bonds_Å": {"measured": {"Sn–N": 2.347}, "relaxed_crystal": {"Sn–N": 2.384}, "gas": {"Sn–N": 2.388}}, "crystal": {"density_g_per_cm3": 1.576, "short_contacts_between_molecules_Å": {"C···H": 2.72, "C···C": 3.36, "H···H": 2.23, "Sn···C": 3.84}, "lowest_optical_modes_at_Γ_cm-1": "19 25 29 32 32 38 43 45 45 48 49 49", "space_group": "P2_1/c", "hall_symbol": "-P 2ybc", "cell_Å_and_degrees": [9.302, 11.305, 14.78, 90.0, 98.012, 90.0], "fractional_sites": "Sn 0.1041 0.5019 0.6845; N 0.2558 0.6001 0.7848; N 0.9675 0.6557 0.6337; N 0.2982 0.5961 0.6004; N 0.9148 0.5341 0.7914; C 0.4378 0.6322 0.9009; C 0.7901 0.7562 0.5446; C 0.4685 0.6973 0.8232; C 0.7633 0.7643 0.6369; C 0.3081 0.5729 0.8745; C 0.9145 0.6881 0.5453; C 0.3554 0.6750 0.7535; C 0.8737 0.7016 0.6893; C 0.4179 0.5097 0.6139; C 0.2625 0.6225 0.5025; C 0.9475 0.4940 0.8865; C 0.7865 0.4705 0.7459; C 0.3358 0.7054 0.6544; C 0.8929 0.6645 0.7869; H 0.5018 0.6282 0.9684; H 0.7269 0.7958 0.4847; H 0.5623 0.7533 0.8181; H 0.6746 0.8109 0.6624; H 0.2520 0.5105 0.9132; H 0.9668 0.6596 0.4876; H 0.3857 0.4299 0.5733; H 0.4421 0.4856 0.6866; H 0.5173 0.5475 0.5919; H 0.3601 0.6500 0.4727; H 0.1841 0.6956 0.4925; H 0.2156 0.5430 0.4667; H 0.8504 0.5032 0.9218; H 0.0348 0.5487 0.9225; H 0.9823 0.4008 0.8888; H 0.8112 0.3755 0.7422; H 0.7563 0.5051 0.6764; H 0.6927 0.4824 0.7839; H 0.2450 0.7675 0.6350; H 0.4357 0.7464 0.6354; H 0.9903 0.7043 0.8270; H 0.7975 0.6902 0.8197"}, "gas": {"Sn(C7H11N2)2": {"search": "The learned potential OrbMol-v2 relaxed 16 shaken starts, with any groups turned, and no other isomer tried. DFT relaxed the shape that it has in the crystal's start, and the potential's lowest. They ended within 0.3 kJ/mol.", "ligand_atoms_at_bonding_distance": "Sn has 4 N", "dipole_D": 2.52, "symmetry_within_0.3_Å": {"symmetry_number": 2, "is_chiral": true}, "lowest_modes_cm-1": "28 43 70 81 96 108 114 142 156 160 181 195", "structure_Å": "Sn -0.761 -0.563 -0.500; N 0.572 -1.077 1.153; N -0.033 1.475 -0.799; N 1.559 -1.226 -1.445; N -1.858 1.005 1.249; C 1.534 -2.095 2.928; C 0.395 3.521 -1.662; C 2.561 -1.722 2.018; C 0.082 3.675 -0.284; C 0.331 -1.705 2.358; C 0.295 2.167 -1.947; C 1.936 -1.107 0.943; C -0.179 2.405 0.210; C 1.564 -2.699 -1.431; C 1.964 -0.741 -2.769; C -2.370 0.441 2.503; C -2.949 1.675 0.522; C 2.447 -0.669 -0.384; C -0.726 1.941 1.513; H 1.656 -2.604 3.881; H 0.649 4.308 -2.368; H 3.630 -1.892 2.127; H 0.041 4.604 0.281; H -0.680 -1.868 2.719; H 0.401 1.661 -2.902; H 0.861 -3.070 -2.191; H 1.261 -3.067 -0.442; H 2.575 -3.091 -1.658; H 2.943 -1.169 -3.062; H 2.050 0.352 -2.750; H 1.217 -1.035 -3.522; H -2.872 1.221 3.109; H -1.538 0.027 3.086; H -3.098 -0.355 2.287; H -3.740 0.943 0.302; H -2.571 2.098 -0.418; H -3.381 2.495 1.129; H 2.428 0.428 -0.510; H 3.490 -1.016 -0.530; H 0.009 1.373 2.110; H -1.070 2.804 2.118"}}}, "run_times": ["r²SCAN single point on a molecule, to choose its spin, in VASP (41 atoms): 77 s on 16 vCPUs (AMD EPYC).", "rev-vdW-DF2 relaxation of a crystal and its cell in VASP (164 atoms): 1,318 s on 16 vCPUs (AMD EPYC).", "rev-vdW-DF2 force constants of a crystal by finite differences in VASP, 18 runs (328 atoms): 1,817 to 4,194 s each on 32 vCPUs (AMD EPYC, Intel Xeon).", "phonons and free energies from the force constants, in Phonopy (164 atoms): 10 s on 4 vCPUs (Intel Xeon).", "single points on a crystal, up to r²SCAN+rVV10, in VASP (164 atoms): 444 s on 16 vCPUs (AMD EPYC).", "single points on a crystal, up to PBE0, in VASP (164 atoms): 2,594 s on 16 vCPUs (AMD EPYC).", "rev-vdW-DF2 single point on a molecule in its crystal's shape, in VASP (41 atoms): 150 s on 16 vCPUs (AMD EPYC).", "a search of a molecule's shapes, with the learned potential OrbMol-v2 (41 atoms): 90 s on 8 vCPUs (AMD EPYC).", "rev-vdW-DF2 relaxation of a molecule in VASP, 2 runs (41 atoms): 627 to 783 s each on 16 vCPUs (AMD EPYC, Intel Xeon).", "rev-vdW-DF2 force constants of a molecule by finite differences in VASP, 3 runs (41 atoms): 1,926 to 3,745 s each on 16 vCPUs (AMD EPYC, Intel Xeon).", "single points on a molecule, up to r²SCAN+rVV10, in VASP (41 atoms): 340 s on 16 vCPUs (AMD EPYC).", "single points on a molecule, up to PBE0, in VASP (41 atoms): 605 s on 16 vCPUs (AMD EPYC)."]}